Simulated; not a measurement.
{"formula": "Ca3Ga4Si2", "space_group": "C2/m", "property": "orbital make-up of the electronic states", "method": {"name": "r²SCAN, with Löwdin's projections of the states", "program": "our DFT code", "known_error": "In our tests on 61 crystals, our DFT code and VASP agreed within 0.05 eV on a centre and 1 point on a share nine times in ten, but another choice of orbitals often changes a share by 10 to 60% of itself, and typically moves a centre by 0.1 eV, or by 0.3 for an early metal's d and 0.7 for a metal's p."}, "notes": ["Our DFT code projects the states on free atoms' orbitals, made orthogonal by Löwdin's method, and our own script averages over energy, so counts and shares are approximate.", "A shell's centre is the mean energy of the middle 80% of its filled states, over all its element's atoms, and its marks are the means around their 10% and 90% points. Its count includes its share of the bonds, so a formally empty shell has one too.", "Energies are from the Fermi level, and states are counted down to −17 eV. A shell may have gaps between its marks, so its centre is a mean and needn't be a level. Weight in a distant band can pull a mark far out, and the centre too.", "Densities of states are of both spins, and are converged to about 5%, except beside narrow peaks and in dips. Those at the Fermi level are averaged over about 0.1 eV, so beside a steep edge they take in its tail.", "The rest of the states lies in shells that aren't named, such as most elements' outer s, or in no orbital, as between the atoms. Most metals' empty p shells aren't projected on, so their neighbours' counts and shares take in part of that weight.", "The empty d shell of Ca is projected on for the shares, and not for the counts.", "The d shell of Ca is wide enough to take in part of the neighbours' states, so its weight at the Fermi level can be too high."], "caution": "The crystal's structure or ground state is in some doubt; see the notes after the results.", "values": {"filled_shells": {"Ga 4s": {"electrons_per_atom": 1.2, "centre_eV": -6.77, "lower_mark_eV": -10.1, "upper_mark_eV": -2.1}, "Ga 4p": {"electrons_per_atom": 2.6, "centre_eV": -3.11, "lower_mark_eV": -8.1, "upper_mark_eV": -0.7}, "Si 3p": {"electrons_per_atom": 3.2, "centre_eV": -3.39, "lower_mark_eV": -7.2, "upper_mark_eV": -1.0}}, "states_at_the_fermi_level_per_eV_per_atom": 0.34, "mean_states_per_eV_per_atom_in_ranges_from_the_fermi_level": {"−1.5 to 0 eV": 0.35, "−0.3 to 0 eV": 0.32, "0 to 0.3 eV": 0.35, "0 to 1.5 eV": 0.42}, "shares_at_the_fermi_level_percent": {"Ga 4p": 36, "Ca 3d": 35, "Si 3p": 12, "Ga 4s": 8, "the rest": 10}, "states_at_the_fermi_level_per_eV_per_atom_of_its_element": {"Ca 3d": 0.35, "Ga 4s": 0.063, "Ga 4p": 0.27, "Si 3p": 0.18}}, "structure": {"cell": {"a": 11.235, "b": 4.14, "c": 8.939, "beta": 111.85}, "sites": [["Ca", "2a", 0, 0, 0], ["Ca", "4i", 0.3895, 0, 0.3119], ["Ga", "4i", 0.1305, 0, 0.4262], ["Ga", "4i", 0.2658, 0, 0.9407], ["Si", "4i", 0.3316, 0, 0.7085]], "relaxed_in": "r²SCAN", "starting_structure": "a calculated one from the Alexandria database"}, "ground_state": {"method": "r²SCAN", "program": "our DFT code", "energy_above_hull_meV_per_atom": 108, "magnetic_order": "none"}, "notes_on_the_results": {"notes": ["Within 1.5 eV of the Fermi level the density of states, per eV and atom and averaged over about 0.1 eV, is highest (0.53) at the upper end of that range. Within 1.5 eV of the Fermi level it is lowest (0.28) at −0.85 eV.", "The remaining notes are on the crystal's structure and ground state.", "The crystal lies 108 meV per atom above another structure of this formula, one from Alexandria in space group C2/m too but with its atoms arranged differently."]}, "run_times": {"this_property": ["Our DFT code, r²SCAN single point with density of states, 2 runs (9 atoms, 10×10×10 k-mesh, 18×18×18 k-mesh for the density of states): 78 to 93 s each on 16 vCPUs.", "Of these, the runs added for the analysis of the shells (methods run: r²SCAN) used 21 vCPU-minutes.", "Of these, the runs added for the analysis of the Fermi level (methods run: r²SCAN) used 25 vCPU-minutes.", "A calculation may also rest on runs that weren't added for it."]}}